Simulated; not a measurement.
{"formula": "GdBi3O4Cl4", "space_group": "Pmm2", "property": "refractive index and optical absorption", "method": {"name": "r²SCAN+rVV10 by independent particles, moved to HSE06's gap, without excitons, local fields, phonons or spin–orbit coupling", "program": "dft", "known_error": "We have no test on magnets, and in our tests on 54 other crystals with direct gaps over 1.2 eV, it missed the refractive index measured below the gap by 3% on average."}, "notes": ["In a magnet one shift for all transitions is crude, and those within an ion's own shell, which colour many such crystals, are missing. If p, d or f levels of Bi form a band edge, spin–orbit coupling mixes them, which can brighten a weak or forbidden transition, though not one that parity forbids, and can shrink the spread between polarisations. r²SCAN+rVV10 misplaces the f levels of Gd, so the transitions from or to them are unreliable.", "Spin–orbit coupling, which is left out, narrows the band gap by an estimated 0.44 eV, and may move the onsets by as much.", "The onsets share the error of HSE06's gap. In our tests on 56 compounds of Tl, Pb or Bi, HSE06 without spin–orbit coupling missed the measured gap by 0.5 eV on average, and was usually too wide.", "The remaining notes are on the crystal's structure and ground state.", "Without spin–orbit coupling, a wide gap in r²SCAN+rVV10 of an oxide of Bi is typically within about 10% of the measured edge of absorption.", "With spin–orbit coupling a gap in r²SCAN+rVV10 is usually too narrow, so it needn't be nearer the real one than the gap without.", "r²SCAN+rVV10 can choose the wrong magnetic order, or give one to a crystal that really has none."], "caution": "The crystal's structure or ground state is in some doubt; see the notes after the results.", "structure": {"cell": {"a": 3.874, "b": 7.789, "c": 7.279}, "sites": [["Gd", "1a", 0, 0, 0], ["Bi", "1b", 0, 0.5, 0.0117], ["Bi", "2h", 0.5, 0.2466, 0.3459], ["O", "1c", 0.5, 0, 0.1792], ["O", "1d", 0.5, 0.5, 0.175], ["O", "2g", 0, 0.2533, 0.1755], ["Cl", "1a", 0, 0, 0.5387], ["Cl", "1b", 0, 0.5, 0.5359], ["Cl", "2h", 0.5, 0.2296, 0.8302]], "relaxed_in": "r²SCAN+rVV10", "starting_structure": "a calculated one, made by putting other elements into a structure from the Materials Project or the Crystallography Open Database and relaxing it with the learned potential PET-OMat"}, "values": {"refractive_index_at_long_wavelengths": 2.26, "electronic_permittivity": 5.1, "refractive_index_at_589_nm": 2.33, "refractive_index_at_589_nm_by_polarisation": {"along a": 2.37, "along b": 2.38, "along c": 2.24}, "birefringence_at_long_wavelengths": 0.122, "birefringence_at_589_nm": 0.132, "abbe_number": 24, "onset_of_direct_absorption_at_1_per_μm_eV": 4.17, "onset_above_band_gap_eV": 0.38, "onset_of_direct_absorption_at_10_per_μm_eV": 5.07, "direct_absorption_at_589_nm_per_μm": 0, "efficiency_of_an_ideal_solar_cell_0.5_μm_thick_by_direct_absorption_percent": 0.0}, "ground_state": {"method": "r²SCAN+rVV10", "program": "dft", "energy_above_hull_meV_per_atom": 0, "magnetic_order": "antiferromagnetic"}, "notes_on_the_results": {"notes": ["Every transition is moved up by 0.60 eV, which makes the least direct gap 3.80 eV, as in HSE06. That is also its band gap.", "The transition across r²SCAN+rVV10's least direct gap is weak: its Kane energy 2|p|²/m is 0.09 eV, as a mean over polarisations (0.00 along a, 0.26 along b and 0.00 along c). That is summed over the 2 transitions within about 0.03 eV of the lowest. The first transition at that point whose mean Kane energy is 1 eV or more lies 0.21 eV higher.", "Direct absorption that is under 1 per μm, but can still matter in a thick piece, begins at the least direct gap of 3.80 eV.", "Some polarisation reaches 1 per μm at 4.03 eV, and at 4.63 eV all of them do, a spread of 0.60 eV. By axis, it is first reached at 4.63 eV along a, 4.60 eV along b and 4.03 eV along c.", "Up to 11 eV, the mean ε₂, smoothed by 0.1 eV, has a peak of 11 at 6.4 eV.", "The remaining notes are on the crystal's structure and ground state.", "The crystal's strongest bonds, judged by their lengths, formed layers before its relaxation, and now form a three-dimensional network."]}, "run_times": {"this_property": ["HSE06 single point with band energies (24 atoms, 3×3×3 k-mesh, bands at 7 k-points, spin-polarised): 60 s on 16 vCPUs (AMD EPYC).", "r²SCAN+rVV10 single point with independent-particle optics (24 atoms, 96 k-points, 48-point k-mesh for the optics, 226 bands, k·p interpolation between the k-points, spin-polarised): 2.5 min on 16 vCPUs (Intel Xeon).", "r²SCAN+rVV10 single point with independent-particle optics (24 atoms, 96 k-points, 1 k-point for the optics, 66 empty bands, spin-polarised): 92 s on 16 vCPUs (Intel Xeon).", "Together these used 81 vCPU-minutes."]}}